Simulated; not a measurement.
{"formula": "InMoOF2", "space_group": "P4/mmm", "property": "band gap and magnetic moments under pressure", "method": {"name": "r²SCAN+U (U = 2.7 eV on Mo), from cells of slightly less and more volume with the shape and atoms relaxed, at 0 K", "program": "dft", "known_error": "In our tests of r²SCAN on nine mostly stiff crystals without moments, the gap's dE/d ln V was on average 1.0 eV from the measured one and its dE/dP 7 meV per GPa, though a soft crystal's error per GPa can be many times that, and those tests say nothing of a magnet's slopes."}, "notes": ["The remaining notes are on the crystal's structure and ground state.", "The gap in r²SCAN+U may be too narrow, but a U on Mo or W can also open a gap in a crystal that is really a metal.", "r²SCAN+U can choose the wrong magnetic order, or give one to a crystal that really has none."], "caution": "Some of these results are doubtful; see the notes after them.", "structure": {"cell": {"a": 4.263, "c": 4.103}, "sites": [["In", "1a", 0, 0, 0], ["Mo", "1d", 0.5, 0.5, 0.5], ["O", "1c", 0.5, 0.5, 0], ["F", "2e", 0, 0.5, 0.5]], "relaxed_in": "r²SCAN+U (U = 2.7 eV on Mo)", "starting_structure": "a calculated one from the Alexandria database"}, "values": {"gap_slope_with_pressure_meV_per_GPa": -6.3, "gap_slope_with_log_volume_eV": 0.69, "least_direct_gap_slope_with_log_volume_eV": 0.99, "log_moment_slope_with_log_volume": 0.18, "hydrostatic_bulk_modulus_GPa": 109}, "ground_state": {"method": "r²SCAN+U", "program": "dft", "energy_above_hull_meV_per_atom": 251, "band_gap_eV": 1.05, "magnetic_order": "antiferromagnetic"}, "notes_on_the_results": {"notes": ["With 2% less and more volume (steps of 0.02 in ln V), and the shape and atoms relaxed, in the same magnetic order, the pressure changes by +2.28 and −2.07 GPa, which is a bulk modulus of 109 GPa. Each 1% of volume changes a by 0.39% and c by 0.22%.", "The r²SCAN+U gap changes by −14 meV when squeezed and by +13 meV when stretched, so dE/d ln V is 0.69 eV and dE/dP is −6.3 meV per GPa.", "The least direct gap changes by −21 meV when squeezed and by +19 meV when stretched, so its dE/d ln V is 0.99 eV and its dE/dP is −9.1 meV per GPa.", "The integral of the spin density's size, which is 0.56 μB per atom, changes by −0.36% when squeezed and by +0.34% when stretched, so d ln m/d ln V is 0.18.", "A slope of under 1 eV in the volume is within the method's error, so even its sign is unsure.", "The remaining notes are on the crystal's structure and ground state.", "The lowest calculated mixture of competing phases rests on the fitted energy of Mo, with which that metal's compounds are usually off by 0.1 eV for each of its atoms, and seldom by over 0.3. Alloys and other metal-rich compounds of Mo are left out in r²SCAN+U, and one of them might lower the mixture."]}, "run_times": {"this_property": ["r²SCAN+U relaxation in a fixed cell, 5 runs (10 atoms, 7×7×7 k-mesh, spin-polarised, 1 step): 7 to 9 s each on 16 vCPUs (AMD EPYC), summing to 41 s.", "r²SCAN+U single point with band energies, 3 runs (10 atoms, 7×7×7 k-mesh, bands at 39 k-points, spin-polarised): 7 to 9 s each on 16 vCPUs (AMD EPYC), summing to 24 s.", "Together these used 17 vCPU-minutes."]}}